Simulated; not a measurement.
{"series": "Reductive elimination of H–H from SiH3Z, in the gas", "what_changes": "the ligand Z, which stays", "about": "These values are gathered from the members' own records, and the series may have further members that aren't given here. A pair of members is compared in the methods that have both. The methods disagree on it if two put it in opposite orders, each by more than any stated margin, and it's otherwise too close to tell if one is within that margin. Signs are counted likewise. A percentage is null where the mean size is within the margin. Agreement between methods doesn't show that they're right.", "quantities": [{"quantity": "the reaction's enthalpy at 298 K, in kJ/mol", "methods_and_checks": ["Single points, in Gaussian bases, on PBE0-D3(BJ) structures, with shared vibrational and spin–orbit terms. CCSD(T) is in a triple-zeta basis, with MP2's correction to quadruple zeta. A member may never have been made. The check that follows covers only the members that are marked as within it. On 16 measured enthalpies of reductive elimination (of H2, CH4, SiH4 or a halogen, mostly from groups 13 and 14), ωB97M-V is off by a mean of 11 kJ/mol (3.7%), and passes the marks that were set beforehand."], "members": [{"member": "SiH4 (Z = H)", "note": "It's within the check.", "ωB97M-V": 235.3, "PBE0-D3(BJ)": 251.0, "r²SCAN-D4": 255.1, "ωB97M(2)": 240.9, "CCSD(T)": 236.6}, {"member": "SiH3Me (Z = Me)", "note": "It's within the check.", "ωB97M-V": 233.0, "PBE0-D3(BJ)": 247.1, "r²SCAN-D4": 250.7, "ωB97M(2)": 238.6, "CCSD(T)": 234.8}, {"member": "SiH3(SiH3) (Z = SiH3, silyl)", "note": "It's within the check. The DFT code warned of SiH(SiH3) in r²SCAN-D4 (unstable start), so that method's value is less sure.", "ωB97M-V": 231.3, "PBE0-D3(BJ)": 245.7, "r²SCAN-D4": 247.2, "ωB97M(2)": 236.8, "CCSD(T)": 233.0}, {"member": "SiH3Cl (Z = Cl)", "note": "It's within the check.", "ωB97M-V": 191.5, "PBE0-D3(BJ)": 206.2, "r²SCAN-D4": 210.2, "ωB97M(2)": 197.9, "CCSD(T)": 196.2}, {"member": "SiH3(NMe2) (Z = NMe2, dimethylamido)", "note": "It's within the check.", "ωB97M-V": 145.5, "PBE0-D3(BJ)": 156.1, "r²SCAN-D4": 155.9, "ωB97M(2)": 147.0, "CCSD(T)": 145.1}, {"member": "SiH3(NEt2) (Z = NEt2, diethylamido)", "note": "It's within the check.", "ωB97M-V": 144.8, "PBE0-D3(BJ)": 155.2, "r²SCAN-D4": 155.2, "ωB97M(2)": 145.7, "CCSD(T)": 143.9}, {"member": "SiH3(NiPr2) (Z = NiPr2, diisopropylamido)", "note": "It's within the check.", "ωB97M-V": 145.2, "PBE0-D3(BJ)": 154.2, "r²SCAN-D4": 154.4, "ωB97M(2)": 145.1, "CCSD(T)": 143.2}, {"member": "SiH3(NsBu2) (Z = NsBu2, di-sec-butylamido)", "note": "It's within the check.", "ωB97M-V": 145.7, "PBE0-D3(BJ)": 154.5, "r²SCAN-D4": 155.0, "ωB97M(2)": 145.6, "CCSD(T)": 143.8}, {"member": "SiH3(NSi2H6) (Z = NSi2H6, disilylamido)", "note": "It's within the check.", "ωB97M-V": 171.1, "PBE0-D3(BJ)": 183.5, "r²SCAN-D4": 187.0, "ωB97M(2)": 174.4, "CCSD(T)": 173.9}], "agreement": {"margin": 4.0, "all methods": {"on_each_member's_sign": {"agree": 9, "disagree": 0}, "on_each_pair's_order": {"agree": 27, "disagree": 0, "too_close_to_tell": 9}}, "PBE0-D3(BJ) against ωB97M-V": {"on_each_member's_sign": {"agree": 9, "disagree": 0}, "on_each_pair's_order": {"agree": 27, "disagree": 0, "too_close_to_tell": 9}, "mean_difference": 12.2, "mean_absolute_difference_as_percent_of_the_mean_size": 6.7, "mean_absolute_difference_in_changes_between_members_as_percent_of_their_mean_size": 6.7}, "r²SCAN-D4 against ωB97M-V": {"on_each_member's_sign": {"agree": 9, "disagree": 0}, "on_each_pair's_order": {"agree": 27, "disagree": 0, "too_close_to_tell": 9}, "mean_difference": 14.1, "mean_absolute_difference_as_percent_of_the_mean_size": 7.7, "mean_absolute_difference_in_changes_between_members_as_percent_of_their_mean_size": 10.8}, "ωB97M(2) against ωB97M-V": {"on_each_member's_sign": {"agree": 9, "disagree": 0}, "on_each_pair's_order": {"agree": 27, "disagree": 0, "too_close_to_tell": 9}, "mean_difference": 3.18, "mean_absolute_difference_as_percent_of_the_mean_size": 1.8, "mean_absolute_difference_in_changes_between_members_as_percent_of_their_mean_size": 6.7}, "CCSD(T) against ωB97M-V": {"on_each_member's_sign": {"agree": 9, "disagree": 0}, "on_each_pair's_order": {"agree": 27, "disagree": 0, "too_close_to_tell": 9}, "mean_difference": 0.789, "mean_absolute_difference_as_percent_of_the_mean_size": 1.1, "mean_absolute_difference_in_changes_between_members_as_percent_of_their_mean_size": 5.7}}}, {"quantity": "the saddle point's enthalpy over the separate reactants at 298 K, in kJ/mol", "methods_and_checks": ["Single points, in Gaussian bases, on PBE0-D3(BJ) structures, with shared vibrational and spin–orbit terms. CCSD(T) is in a triple-zeta basis, with MP2's correction to quadruple zeta. A member may never have been made. The check that follows covers only the members that are marked as within it. A check on 9 measured activation energies (of β-hydride elimination from alkyls of B, Al and Ga, and of the decay of SiH4, Si2H6 and GeH4) missed its marks, as only 5 gave a saddle in PBE0. With ωB97M-V added for such saddles, 9 of the same cases give one, and ωB97M-V is off by a mean of 10 kJ/mol (6.3%), and most on Si2H6, whose saddle lies under its products. Its changes between like molecules are 83% off, and too few are clear for a verdict."], "members": [{"member": "SiH4 (Z = H)", "note": "It's within the check. In enthalpy the saddle lies below the separate products, so parting those takes more than this barrier.", "ωB97M-V": 233.6, "PBE0-D3(BJ)": 222.5, "r²SCAN-D4": 218.6, "ωB97M(2)": 243.5, "CCSD(T)": 238.6}, {"member": "SiH3Me (Z = Me)", "note": "It's within the check.", "ωB97M-V": 253.5, "PBE0-D3(BJ)": 242.5, "r²SCAN-D4": 239.6, "ωB97M(2)": 262.7, "CCSD(T)": 257.4}, {"member": "SiH3(SiH3) (Z = SiH3, silyl)", "note": "It's within the check. In enthalpy the saddle lies below the separate products, so parting those takes more than this barrier. The DFT code warned of SiH(SiH3) in r²SCAN-D4 (unstable start), so that method's value is less sure.", "ωB97M-V": 208.9, "PBE0-D3(BJ)": 201.0, "r²SCAN-D4": 198.3, "ωB97M(2)": 217.2, "CCSD(T)": 215.9}, {"member": "SiH3Cl (Z = Cl)", "note": "It's within the check.", "ωB97M-V": 261.2, "PBE0-D3(BJ)": 249.0, "r²SCAN-D4": 244.5, "ωB97M(2)": 272.2, "CCSD(T)": 265.0}, {"member": "SiH3(NMe2) (Z = NMe2, dimethylamido)", "note": "It's within the check.", "ωB97M-V": 253.9, "PBE0-D3(BJ)": 241.6, "r²SCAN-D4": 237.1, "ωB97M(2)": 262.9, "CCSD(T)": 256.2}, {"member": "SiH3(NEt2) (Z = NEt2, diethylamido)", "note": "It's within the check.", "ωB97M-V": 250.2, "PBE0-D3(BJ)": 238.2, "r²SCAN-D4": 233.5, "ωB97M(2)": 258.9, "CCSD(T)": 252.6}, {"member": "SiH3(NiPr2) (Z = NiPr2, diisopropylamido)", "note": "It's within the check.", "ωB97M-V": 250.5, "PBE0-D3(BJ)": 237.6, "r²SCAN-D4": 233.5, "ωB97M(2)": 258.4, "CCSD(T)": 252.6}, {"member": "SiH3(NsBu2) (Z = NsBu2, di-sec-butylamido)", "note": "It's within the check.", "ωB97M-V": 246.4, "PBE0-D3(BJ)": 234.6, "r²SCAN-D4": 229.9, "ωB97M(2)": 255.0, "CCSD(T)": 250.3}, {"member": "SiH3(NSi2H6) (Z = NSi2H6, disilylamido)", "note": "It's within the check.", "ωB97M-V": 255.2, "PBE0-D3(BJ)": 243.1, "r²SCAN-D4": 239.5, "ωB97M(2)": 264.4, "CCSD(T)": 258.5}], "agreement": {"margin": 4.0, "all methods": {"on_each_member's_sign": {"agree": 9, "disagree": 0}, "on_each_pair's_order": {"agree": 26, "disagree": 0, "too_close_to_tell": 10}}, "PBE0-D3(BJ) against ωB97M-V": {"on_each_member's_sign": {"agree": 9, "disagree": 0}, "on_each_pair's_order": {"agree": 26, "disagree": 0, "too_close_to_tell": 10}, "mean_difference": -11.5, "mean_absolute_difference_as_percent_of_the_mean_size": 4.7, "mean_absolute_difference_in_changes_between_members_as_percent_of_their_mean_size": 9.0}, "r²SCAN-D4 against ωB97M-V": {"on_each_member's_sign": {"agree": 9, "disagree": 0}, "on_each_pair's_order": {"agree": 26, "disagree": 0, "too_close_to_tell": 10}, "mean_difference": -15.4, "mean_absolute_difference_as_percent_of_the_mean_size": 6.3, "mean_absolute_difference_in_changes_between_members_as_percent_of_their_mean_size": 13.2}, "ωB97M(2) against ωB97M-V": {"on_each_member's_sign": {"agree": 9, "disagree": 0}, "on_each_pair's_order": {"agree": 26, "disagree": 0, "too_close_to_tell": 10}, "mean_difference": 9.09, "mean_absolute_difference_as_percent_of_the_mean_size": 3.7, "mean_absolute_difference_in_changes_between_members_as_percent_of_their_mean_size": 6.5}, "CCSD(T) against ωB97M-V": {"on_each_member's_sign": {"agree": 9, "disagree": 0}, "on_each_pair's_order": {"agree": 26, "disagree": 0, "too_close_to_tell": 10}, "mean_difference": 3.74, "mean_absolute_difference_as_percent_of_the_mean_size": 1.5, "mean_absolute_difference_in_changes_between_members_as_percent_of_their_mean_size": 10.7}}}]}